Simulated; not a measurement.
{"formula": "Ba4SiI4", "space_group": "C2/m", "property": "band gap", "method": {"name": "HSE06, without phonons or spin–orbit coupling, but for the values that name the coupling", "program": "dft", "known_error": "In our tests on 27 semiconductors to which it gave under 1 eV, HSE06 missed the measured gap by 0.2 eV on average."}, "notes": ["The change that spin–orbit coupling makes to the gap is from HSE06 made self-consistent with it.", "Coordinates of k are in the reciprocal axes of the conventional cell."], "values": {"band_gap_eV": 0.78, "gap_type": "indirect", "valence_top_at": "Γ", "conduction_bottom_at": "zone-boundary point k = (1, 0, 0)", "least_direct_gap_eV": 0.81, "least_direct_gap_at": "zone-boundary point k = (1, 0, 0)", "band_gap_with_spin_orbit_eV": 0.78, "least_direct_gap_with_spin_orbit_eV": 0.81}, "structure": {"cell": {"a": 16.61, "b": 4.934, "c": 11.663, "beta": 118.39}, "sites": [["Ba", "4i", 0.1801, 0, 0.2778], ["Ba", "4i", 0.4177, 0, 0.1007], ["Si", "2a", 0, 0, 0], ["I", "4i", 0.2021, 0, 0.8029], ["I", "4i", 0.3916, 0, 0.5779]], "relaxed_in": "r²SCAN+rVV10", "starting_structure": "a calculated one from the Alexandria database"}, "ground_state": {"method": "r²SCAN+rVV10", "program": "dft", "energy_above_hull_meV_per_atom": 18, "band_gap_eV": 0.48, "band_gap_with_spin_orbit_eV": 0.47, "magnetic_order": "none"}, "run_times": {"this_property": ["HSE06 single point with band energies (9 atoms, 54 k-points, bands at 5 k-points): 50 s on 32 vCPUs (Intel Xeon).", "HSE06 single point with band energies (9 atoms, 10 k-points, bands at 1 k-point): 14 s on 16 vCPUs (Intel Xeon).", "HSE06+SOC single point with band energies (9 atoms, 10 k-points, bands at 1 k-point): 2.4 min on 16 vCPUs (Intel Xeon).", "Together these used 68 vCPU-minutes."]}}